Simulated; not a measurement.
{"formula": "Y3MgCu8", "space_group": "R3m", "property": "optical response and colour of a metal", "method": {"name": "r²SCAN", "program": "dft", "known_error": "In our tests on 21 metals, its reflectance near 633 nm missed the measured one by 4 percentage points in the median, but by 19 to 28 in copper, TiN and AuAl₂, and in an earlier test by 38 in VN."}, "notes": ["The spectrum is that of independent particles, without local fields or spin–orbit coupling. The free electrons' damping isn't calculated, but taken as 0.1 eV. The transitions between bands are smeared by 0.1 eV, and their lifetimes, which would smooth peaks and dips, are left out.", "A reflectance is a flat surface's at normal incidence, and the colour is that of its mirror reflection in daylight. They and ε are means over polarisations. The film is free-standing and has that mean ε, and the sunlight is AM1.5G. The sphere is far smaller than the wavelength, and a value for a range is a mean over photon energy. The dip is the lowest clear local minimum from 390 to 750 nm, and its place is only rough.", "r²SCAN puts the filled d bands of Cu too high, so any transitions from them begin too low, in a true metal by some tenths of an eV.", "The lowest plasmon is taken as the first energy at which ε₁ rises through zero with an ε₂ under 2, or under 5 if that zero is sharp. The strongest peak of energy loss can lie far higher. Over 8 eV ε₁ often grazes zero, so the plasmon can be many eV wide, and another zero could have counted. Its energy hasn't been tested against measurement."], "values": {"unscreened_plasma_energy_of_free_electrons_eV": 3.75, "least_unscreened_plasma_energy_over_polarisations_eV": 3.38, "polarisation_of_plasmon_and_onset": "across c", "lowest_plasmon_eV": 12.43, "interband_onset_eV": null, "reflectance_percent": {"450 nm": 49, "550 nm": 57, "633 nm": 61, "650 nm": 62}, "permittivity_at_633_nm": {"ε1": -7.6, "ε2": 15}, "dip_in_reflectance": {"wavelength_nm": 460, "reflectance_percent": 48}, "interband_ε2": {"0.5 eV": 114, "0.75 eV": 62, "1 eV": 38, "1.25 eV": 29, "1.5 eV": 20, "2 eV": 14, "3 eV": 11, "5 eV": 6.4}, "plasmonic_quality_−ε1/ε2_at_633_nm": 0.52, "colour_CIELAB": {"L*": 80, "a*": 2, "b*": 8, "C*": 8}, "sunlight_absorbed_by_an_opaque_piece_percent": 35, "daylight_through_a_10_nm_film_percent": 33, "width_of_hyperbolic_range_eV": 0.0, "absorption_of_a_small_sphere_in_water_um2_per_um3": {"400 to 700 nm": 21, "700 to 1350 nm": 4.9}, "mean_interband_ε2_from_800_to_2500_nm": 46}, "structure": {"cell": {"a": 5.144, "c": 25.335}, "sites": [["Y", "3a", 0, 0, 0], ["Y", "3a", 0, 0, 0.1258], ["Y", "3a", 0, 0, 0.5113], ["Mg", "3a", 0, 0, 0.6339], ["Cu", "3a", 0, 0, 0.3165], ["Cu", "3a", 0, 0, 0.8186], ["Cu", "9b", 0.1672, 0.8328, 0.4], ["Cu", "9b", 0.1699, 0.8301, 0.9017]], "relaxed_in": "r²SCAN", "starting_structure": "a calculated one from the Alexandria database"}, "ground_state": {"method": "r²SCAN", "program": "dft", "energy_above_hull_meV_per_atom": 62, "magnetic_order": "none"}, "notes_on_the_results": {"notes": ["The free electrons' plasma energy is 3.75 eV (3.9 across c and 3.4 along c). The plasmon is given for light polarised across c, where the crystal conducts best. With the transitions between bands, the lowest plasmon lies at 12.43 eV, where that polarisation's ε₁ rises through zero and ε₂, with the free electrons' part, is 1.1.", "For light polarised across c, the ε₂ of the transitions between bands is already over 1 at 0.3 eV, the lowest energy that is looked at, so no onset is given. A clear window, in which it stays under 1 just above the plasmon, is looked for only where the plasmon lies under 5 eV.", "At 633 nm, depending on the polarisation, it reflects 59% across c and 66% along c, a contrast of 7 points.", "The absorption of a small sphere of it in water has no strong, clear peak between 0.5 and 5 eV, but rises to 74 μm² per μm³ by 5 eV. The sphere's plasmon needs ε₁ near −3.5 and a small ε₂."]}, "run_times": {"this_property": ["r²SCAN single point with independent-particle optics (12 atoms, 338 k-points, 169-point k-mesh for the optics, 174 bands, k·p interpolation between the k-points): 5.3 min on 4 vCPUs (Intel Xeon)."]}}